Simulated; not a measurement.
{"material": "amorphous Zn₇₀Sn₂₁W₉ oxide", "family": "amorphous oxide semiconductors", "design": {"base": "Zn", "second": "W", "second_percent": 9, "third": "Sn", "third_percent": 21, "fourth": null, "fourth_percent": 0}, "nominal_atomic_percent": {"O": 58.16, "Sn": 8.79, "W": 3.77, "Zn": 29.29}, "method": "One cell of this glass, which learned potentials quenched from the melt and DFT then relaxed. One cell's values scatter about the glass's. Springs kept the hot anions from pairing. So fast a quench leaves more disorder than a real glass has, and the composition may really crystallise or unmix. VASP then calculated the cells in r²SCAN+rVV10 at one k-point, without spin. A cell counts as relaxed if no force is over 0.15 eV/Å. A learned potential proposes how the ions follow a strain or a field, and directions in which it slides are pinned. That can leave one cell's modulus a fifth too high. The moduli are Voigt's averages, an upper bound. Neighbours are counted within 1.32 times the cation's usual distance to its three nearest anions, and their means are over the cations. The mean bond length averages each kind of bond's median. The formation energy is from the elements' crystals and molecules, whose runs had their own cutoff and k-meshes, with no correction. The electrons' responses are plain r²SCAN's. ε∞ is from our DFT code, by perturbation theory on a 3×3×3 mesh, with the cells as VASP had relaxed them. The ions' part of κ is VASP's, with Born charges from a finite field at one k-point. The spectrum is VASP's, of independent electrons on a 3×3×3 mesh, with the empty bands raised by HSE06's shift. Tauc's line is fitted where α is 30,000 to 200,000 per cm, and no gap is given where it ends well below the cells' lowest transitions. The index is at 633 nm, from our DFT code's ε∞, with that spectrum's dispersion.", "check_against_measurements": {"summary": "Against measurements on dense films and bulk glasses of oxides and oxynitrides, this method's mean error, and its root-mean-square error in a change, were: density 1% low and 5% (45 cases); Young's modulus 18% low and 21% (29 cases); index 1% high and 3% (34 cases); dielectric constant κ 3% low and 37% (76 cases); Tauc gap 13% low and 23% (31 cases, and 1 with no value). Over amorphous materials of all sorts, they were 1% high and 2% for 50 bond lengths, and 1% high and 13% for 53 coordination numbers. No formation energy or thermal conductivity was compared. Those cases had ε∞ from VASP's finite field at one k-point, so the index and κ with our DFT code's ε∞ haven't been compared with measurements.", "properties": {"density": {"bar": "met", "least_change_taken_as_resolved": "12%"}, "Young's modulus": {"bar": "missed, with an error in a change of 21% (23% among films), against a bar of 11% and 64% for predicting no change", "least_change_taken_as_resolved": "26%"}, "refractive index": {"bar": "missed, with an error in a change of 4.1% among films, against a bar of 3.5% and 19% for predicting no change", "least_change_taken_as_resolved": "7%"}, "dielectric constant κ": {"bar": "missed, with an error in a change of 37% (45% among films), against a bar of 15% and 90% for predicting no change", "least_change_taken_as_resolved": "57%"}, "mean bond length": {"bar": "missed, with an error in a change of 2.7% among films, against a bar of 2% and 22% for predicting no change", "least_change_taken_as_resolved": "4%"}, "mean coordination number": {"bar": "missed, with an error in a change of 13% (15% among films), against a bar of 10% and 69% for predicting no change", "least_change_taken_as_resolved": "17%"}}}, "atoms_in_the_cell": {"O": 60, "Sn": 9, "W": 4, "Zn": 30}, "density_g_per_cm3": 6.24, "youngs_modulus_gpa": 94.863, "mean_coordination": 4.767, "mean_bond_length_angstrom": 2.007, "formation_energy_ev_per_atom": -1.715, "static_dielectric_constant": 16.949, "refractive_index": 2.137, "bulk_modulus_gpa": 108.966, "shear_modulus_gpa": 35.007, "electronic_dielectric_constant": 4.327, "hse06_gap_between_levels_at_gamma_ev": 2.681, "failures": [], "structure_from_the_learned_potential": {"cubic_cell_side_angstrom": 10.851, "positions_angstrom": {"O": [[0.958, 2.003, 7.185], [1.358, 0.818, 4.253], [2.773, 4.826, 8.43], [6.571, 3.203, 6.609], [6.28, 5.966, 5.941], [5.048, 5.243, 1.023], [8.029, 6.716, 8.094], [0.791, 5.77, 4.61], [7.434, 8.466, 5.791], [10.428, 6.414, 9.509], [6.341, 6.815, 3.51], [0.827, 1.873, 1.704], [4.286, 0.548, 1.409], [3.856, 10.003, 9.733], [4.038, 6.779, 10.068], [7.497, 1.649, 9.086], [3.008, 3.175, 2.207], [6.643, 10.075, 8.368], [0.344, 5.047, 7.22], [1.792, 10.385, 1.708], [4.657, 8.192, 1.635], [2.097, 3.41, 5.111], [7.009, 9.704, 2.953], [8.761, 5.727, 5.644], [9.243, 1.229, 2.673], [8.962, 9.155, 9.157], [8.99, 3.167, 0.907], [4.084, 2.242, 6.747], [4.744, 9.081, 5.035], [10.186, 9.277, 2.162], [10.68, 8.026, 6.46], [7.806, 7.332, 0.73], [2.224, 7.598, 8.362], [8.786, 3.675, 7.754], [4.998, 7.872, 7.732], [1.58, 4.724, 0.171], [3.099, 10.489, 6.628], [6.561, 0.631, 6.034], [3.231, 6.344, 6.219], [6.865, 1.686, 3.686], [1.97, 7.795, 0.758], [1.414, 8.566, 4.24], [5.057, 3.982, 4.305], [0.118, 4.45, 2.573], [9.909, 0.554, 10.472], [0.812, 10.164, 8.567], [6.501, 2.89, 1.454], [8.275, 4.157, 3.368], [10.647, 3.107, 9.677], [2.138, 1.715, 10.045], [7.357, 10.597, 0.284], [5.213, 5.157, 8.177], [4.593, 2.814, 10.021], [9.343, 0.541, 7.915], [3.354, 5.868, 3.146], [9.317, 2.331, 5.49], [9.001, 7.346, 3.688], [3.908, 1.161, 4.303], [7.444, 4.751, 9.733], [9.446, 10.283, 5.199]], "Sn": [[5.447, 2.26, 5.172], [2.426, 1.486, 5.878], [0.123, 3.514, 0.83], [1.917, 4.555, 3.469], [0.494, 1.221, 9.024], [2.704, 1.166, 2.591], [8.043, 1.857, 7.017], [7.15, 4.94, 7.594], [10.619, 0.201, 1.437]], "W": [[7.965, 2.671, 2.51], [7.531, 6.914, 4.909], [8.017, 10.647, 9.469], [3.856, 6.603, 8.341]], "Zn": [[1.036, 7.484, 10.006], [7.608, 10.461, 4.631], [3.441, 9.327, 0.598], [1.468, 7.169, 5.761], [1.238, 8.528, 2.347], [0.823, 4.83, 9.107], [4.238, 3.425, 8.209], [6.097, 6.844, 1.226], [9.957, 6.556, 7.469], [8.385, 8.552, 2.043], [3.984, 0.953, 10.204], [10.301, 1.014, 4.53], [10.208, 9.669, 7.339], [5.333, 8.646, 3.339], [2.133, 4.704, 6.534], [2.618, 9.626, 8.361], [2.909, 9.374, 4.995], [9.866, 5.439, 3.932], [8.621, 3.177, 9.744], [5.959, 4.032, 10.649], [6.084, 0.078, 1.768], [5.149, 10.146, 6.634], [2.933, 3.417, 10.789], [4.546, 5.806, 4.863], [10.276, 8.679, 4.571], [3.435, 6.526, 1.239], [8.551, 6.529, 10.064], [4.842, 4.051, 2.462], [10.42, 3.488, 6.537], [6.926, 8.23, 7.805]]}}, "structure_relaxed_by_dft": {"cubic_cell_side_angstrom": 10.793, "positions_angstrom": {"O": [[0.969, 1.833, 7.295], [1.362, 0.594, 4.315], [2.859, 4.957, 8.428], [6.554, 3.077, 6.627], [6.344, 5.777, 5.869], [4.687, 5.118, 0.726], [8.009, 6.729, 8.051], [0.842, 5.652, 4.762], [7.271, 8.396, 5.69], [10.391, 6.554, 9.442], [6.188, 6.652, 3.521], [0.794, 1.902, 1.959], [4.34, 0.597, 1.408], [3.853, 10.051, 9.617], [4.407, 7.092, 9.774], [7.573, 1.573, 9.214], [2.987, 3.187, 2.229], [6.869, 9.727, 8.795], [0.329, 4.945, 7.338], [1.769, 10.325, 1.719], [4.342, 7.997, 1.469], [1.894, 3.294, 5.157], [6.893, 9.495, 2.987], [8.763, 5.728, 5.694], [9.182, 1.184, 2.787], [9.269, 9.101, 9.908], [9.044, 3.164, 1.026], [4.045, 2.264, 6.694], [4.307, 9.021, 4.574], [10.027, 9.176, 2.119], [10.744, 8.018, 6.407], [7.513, 7.234, 0.651], [2.314, 7.59, 8.155], [8.751, 3.535, 7.789], [4.952, 8.027, 7.301], [1.723, 4.832, 0.262], [2.957, 10.368, 6.486], [6.418, 0.46, 6.053], [3.283, 6.242, 6.094], [6.771, 1.562, 3.597], [1.746, 7.849, 0.43], [1.263, 8.346, 4.003], [5.017, 3.918, 4.251], [0.177, 4.577, 2.54], [10.002, 0.721, 10.553], [0.833, 10.012, 8.722], [6.492, 3.099, 1.534], [8.296, 4.037, 3.552], [10.723, 3.172, 9.71], [2.212, 1.789, 10.309], [7.481, 10.774, 0.601], [5.279, 5.23, 8.053], [4.7, 2.793, 9.832], [9.218, 0.266, 7.979], [3.307, 5.814, 3.058], [9.278, 2.156, 5.648], [8.912, 7.177, 3.609], [3.85, 1.184, 4.27], [7.497, 4.735, 9.694], [9.388, 10.121, 5.185]], "Sn": [[5.437, 2.2, 5.139], [2.409, 1.458, 5.885], [0.302, 3.506, 0.879], [1.931, 4.489, 3.529], [0.68, 1.218, 9.189], [2.744, 1.185, 2.505], [7.955, 1.684, 7.137], [7.232, 4.889, 7.535], [10.557, 0.204, 1.594]], "W": [[7.964, 2.676, 2.518], [7.465, 6.83, 4.818], [8.163, 10.525, 9.735], [3.913, 6.69, 8.124]], "Zn": [[0.408, 8.279, 9.803], [7.53, 10.307, 4.636], [3.3, 9.234, 0.424], [1.612, 7.225, 5.627], [1.139, 8.352, 2.131], [0.948, 5.137, 9.202], [4.306, 3.517, 8.075], [5.684, 6.911, 0.52], [9.959, 6.525, 7.375], [8.209, 8.454, 1.906], [4.115, 1.005, 10.185], [10.242, 0.946, 4.574], [10.26, 9.713, 7.102], [5.2, 8.405, 3.082], [2.043, 4.74, 6.516], [2.678, 9.572, 8.233], [2.531, 9.632, 4.593], [9.87, 5.328, 4.043], [8.691, 3.159, 9.78], [6.026, 3.989, 10.573], [6.085, 0.19, 2.023], [4.924, 9.795, 6.193], [3.187, 3.624, 10.729], [4.585, 5.774, 4.759], [10.161, 8.529, 4.444], [3.025, 6.398, 1.091], [8.54, 6.544, 10.026], [4.804, 4.217, 2.408], [10.403, 3.337, 6.687], [6.842, 8.168, 7.719]]}}, "run_times": ["r²SCAN response to a field in our DFT code, 4 runs (97 to 103 atoms): 32 to 37 s each on one H100."]}